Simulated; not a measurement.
{"formula": "BaTiSeS2", "space_group": "C222_1", "property": "Bader charges", "method": {"name": "r²SCAN, with Bader's analysis of the density", "program": "our DFT code", "known_error": "In our tests on over 100 crystals, our DFT code's and VASP's mean charges of an element differed by 0.01 e in the median, and by about 0.3 e at most, in perchlorates, where our DFT code's match a calculation with all the electrons."}, "notes": ["A Bader charge is not an oxidation state: in a salt it's usually smaller, and in an alloy it also counts how the atoms share the space.", "Our own script averages the atoms' charges, and gives any maximum of the density on a bond between two like atoms of a non-metal or metalloid to those atoms.", "Electrons between the atoms, as in an electride, count as an atom's unless the density has a maximum there."], "caution": "The crystal's structure or ground state is in some doubt; see the notes after the results.", "structure": {"cell": {"a": 6.882, "b": 12.017, "c": 5.902}, "sites": [["Ba", "4b", 0, 0.1681, 0.25], ["Ti", "4a", 0.5408, 0, 0], ["Se", "4b", 0, 0.6745, 0.25], ["S", "8c", 0.2469, 0.4243, 0.261]], "relaxed_in": "r²SCAN", "starting_structure": "a calculated one, made by putting other elements into a structure from the Materials Project or the Crystallography Open Database and relaxing it with the learned potential PET-OMat"}, "values": {"mean_charges_e": {"Ba": 1.56, "Ti": 1.78, "Se": -1.1, "S": -1.12}, "mean_basin_volumes_Å3": {"Ba": 27.1, "Ti": 9.0, "Se": 30.9, "S": 27.5}}, "ground_state": {"method": "r²SCAN", "program": "our DFT code", "energy_above_hull_meV_per_atom": 9, "magnetic_order": "none"}, "repeats": [{"of": "Bader's analysis", "report": ["The program critic2 divided VASP's r²SCAN density of our DFT code's structure among the atoms by Bader's method.", "Bader charges, in e, as each element's mean: Ba +1.55, Ti +1.75, Se −1.09 and S −1.11."]}], "notes_on_the_results": {"notes": ["The remaining notes are on the crystal's structure and ground state.", "The ground state's bands, in r²SCAN, touch or overlap only slightly, and that functional can close a real gap."]}, "run_times": {"this_property": ["Our DFT code, r²SCAN single point with Bader charges (10 atoms, 360 k-points): 43 s on 4 vCPUs (AMD EPYC)."]}}